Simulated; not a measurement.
{"formula": "Sr2Ag2Zn", "space_group": "C2/m", "property": "Bader charges", "method": {"name": "r²SCAN, with Bader's analysis of the density", "program": "our DFT code", "known_error": "In our tests on over 100 crystals, our DFT code's and VASP's mean charges of an element differed by 0.01 e in the median, and by about 0.3 e at most, in perchlorates, where our DFT code's match a calculation with all the electrons."}, "notes": ["Sites are numbered by element in the order of the structure's list, and are given only where an element's atoms differ by 0.05 e or more.", "A Bader charge is not an oxidation state: in a salt it's usually smaller, and in an alloy it also counts how the atoms share the space.", "Our own script averages the atoms' charges, and gives any maximum of the density on a bond between two like atoms of a non-metal or metalloid to those atoms.", "Electrons between the atoms, as in an electride, count as an atom's unless the density has a maximum there."], "values": {"mean_charges_e": {"Sr": 1.3, "Ag": -1.11, "Zn": -0.4}, "charges_of_unlike_sites_e": {"Ag1": -0.88, "Ag2": -1.33}, "mean_basin_volumes_Å3": {"Sr": 22.2, "Ag": 34.6, "Zn": 23.9}}, "structure": {"cell": {"a": 11.531, "b": 4.648, "c": 11.663, "beta": 118.35}, "sites": [["Sr", "4i", 0.0174, 0, 0.3403], ["Sr", "4i", 0.1957, 0, 0.1153], ["Ag", "4i", 0.3518, 0, 0.439], ["Ag", "4i", 0.4948, 0, 0.12], ["Zn", "4i", 0.2738, 0, 0.6481]], "relaxed_in": "r²SCAN", "starting_structure": "a calculated one from the Alexandria database"}, "ground_state": {"method": "r²SCAN", "program": "our DFT code", "energy_above_hull_meV_per_atom": 9, "magnetic_order": "none"}, "run_times": {"this_property": ["Our DFT code, r²SCAN single point with Bader charges (10 atoms, 450 k-points): 32 s on 16 vCPUs (AMD EPYC)."]}}